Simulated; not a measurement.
{"formula": "Ce4RuPt3", "space_group": "Pmm2", "property": "Bader charges", "method": {"name": "r²SCAN, with Bader's analysis of the density", "program": "our DFT code", "known_error": "In our tests on over 100 crystals, our DFT code's and VASP's mean charges of an element differed by 0.01 e in the median, and by about 0.3 e at most, in perchlorates, where our DFT code's match a calculation with all the electrons."}, "notes": ["Sites are numbered by element in the order of the structure's list, and are given only where an element's atoms differ by 0.05 e or more.", "A Bader charge is not an oxidation state: in a salt it's usually smaller, and in an alloy it also counts how the atoms share the space.", "Our own script averages the atoms' charges, and gives any maximum of the density on a bond between two like atoms of a non-metal or metalloid to those atoms.", "The values leave out spin–orbit coupling.", "The remaining notes are on the crystal's structure and ground state.", "r²SCAN leaves the 4f electron of trivalent Ce at the Fermi level, which can make an insulator a metal. A partly filled 4f shell has several states in r²SCAN, and a calculation can end in one that is up to 0.1 eV per atom above the lowest.", "r²SCAN can give a metal moments that are too large, or that the real one lacks, and can choose the wrong order."], "caution": "Some of these results are doubtful; see the notes after them.", "values": {"mean_charges_e": null}, "structure": {"cell": {"a": 3.945, "b": 4.497, "c": 10.549}, "sites": [["Ce", "1a", 0, 0, 0], ["Ce", "1b", 0, 0.5, 0.2929], ["Ce", "1c", 0.5, 0, 0.5271], ["Ce", "1d", 0.5, 0.5, 0.8025], ["Ru", "1a", 0, 0, 0.7872], ["Pt", "1b", 0, 0.5, 0.5816], ["Pt", "1c", 0.5, 0, 0.2454], ["Pt", "1d", 0.5, 0.5, 0.0712]], "relaxed_in": "r²SCAN", "starting_structure": "a calculated one from the Alexandria database"}, "ground_state": {"method": "r²SCAN", "program": "our DFT code", "energy_above_hull_meV_per_atom": 27, "magnetic_order": "ferromagnetic"}, "notes_on_the_results": {"notes": ["A run for this analysis departs from the ground state's: a moment differs by 1.81 μB. So one of the two isn't converged, or they are in different states. For that reason its figures, which follow, don't count as the crystal's values.", "Bader charges, in e, as each element's mean: Ce +1.38, Ru −1.06 and Pt −1.49.", "Where an element's atoms differ, their charges by site are: Ce1 +1.25, Ce2 +1.50, Ce3 +1.46, Ce4 +1.31, Pt1 −1.65, Pt2 −1.44 and Pt3 −1.37.", "The atoms' regions have mean volumes, in Å³, of: Ce 20.5, Ru 23.2 and Pt 27.4."]}, "run_times": {"this_property": ["Our DFT code, r²SCAN single point with Bader charges (8 atoms, 528 k-points, spin-polarised): 11 min on 16 vCPUs (Intel Xeon)."]}}